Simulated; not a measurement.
{"property": "capture of carriers at a defect's level", "host": "wurtzite AlN", "formula": "AlN", "space_group": "P6_3mc", "defect": "Sc on a site of Al next to a vacancy of Al", "symbol": "Sc_Al–v_Al", "level": "(-1/-2)", "series": ["Capture at the levels of Sc_Al–v_Al in wurtzite AlN", "Capture at the (-1/-2) level of Sc_Al in wurtzite AlN, alone and with a neighbouring defect", "Capture at the (-1/-2) level of v_Al in wurtzite AlN, alone and with a neighbouring defect"], "method": "Every value is calculated by DFT, and not measured, in our plane-wave PAW DFT code. Each is under its method's name: the screened hybrid HSE06; DD-r²SCAN, which is r²SCAN with a share of 1/ε∞ = 0.236 of unscreened exact exchange; the middle-range hybrid HISS; or plain r²SCAN, whose gap is too narrow. The cell has 160 sites, on r²SCAN's lattice, with one mean-value k-point and smooth cutoffs centred on 480 eV (HSE06 and HISS) and 510 eV (DD-r²SCAN and r²SCAN). Each charge's start came from a search of many sites, shapes and spins in r²SCAN and HSE06, on an earlier build. HSE06 relaxed those starts. To find two states that a downhill path joins, one charge's structure is then given the other charge and relaxed. Each method relaxed both states at those spins, and followed each along the line through the minima, with closed shells kept unpolarised. Lower electronic states were searched for at both minima's structures, and not at the other points. The points take a looser SCF tolerance than the default, which moved a test's energy by under 0.2 meV. Where the carrier leaves its orbital on the defect, the difference of the two curves is extended as a straight line. Levels have Kumagai and Oba's correction (Phys. Rev. B 89, 195205), and count from that method's own band edges. The ions beyond the cell are added, as a second vibration that a point charge displaces, to the relaxation energies, Huang–Rhys factors, light, barriers and cross-sections. Cross-sections follow Alkauskas, Yan and Van de Walle (Phys. Rev. B 90, 075202), on each method's anharmonic curves. All take HSE06's electron–phonon coupling with the bands within 26 meV of the edge, uncorrected for the cell's charge, and a point charge's Sommerfeld factor at HSE06's harmonic mean mass. That analysis is by our own code. There is no spin–orbit coupling, dispersion term, vibrational entropy or narrowing of the gap by vibrations.", "lab_check": {"result": "This kind missed most of the marks that were set before it was compared with measurements. Only its levels passed. The figures are HSE06's, mostly for Si, Ge and GaN, and no gate oxide or silicon nitride was checked.", "levels": "Passed in HSE06 and DD-r²SCAN, and missed in the other two. 55 of 57 were found, and missed by 0.13 eV on average (10% of the gap), and by up to 0.67. DD-r²SCAN's missed by 0.13, HISS's by 0.18 and r²SCAN's by 0.28. Differences within a host missed by 0.14 eV, which is 90% of their mean size, though those over 0.2 eV had the right sign in 93% of pairs. The only three in oxides (Ga₂O₃ and ZnO) were all about 0.4 eV too shallow (34 to 71% of their depth). HSE06's gaps of GaN and AlN are 8% too narrow, and the other hybrids' 5 to 16% too wide. Oxides' gaps may be further off.", "relaxation_energies": "Missed. 20 were too large by 0.17 eV on average (53% of the measured mean), as an offset and not a factor, and the other hybrids' were larger still. In GaN about 0.07 eV of that comes from how the measured ones are defined. Changes within a host were good to 28%, and those over 0.1 eV had the right sign in 96% of pairs. Ten phonon energies were 37% too low, largely as they leave out the ions beyond the cell.", "light": "Missed. All 16 energies were too low, by 0.45 eV on average (17%; DD-r²SCAN's missed by 12% and HISS's by 11%) and by up to 1.3 in ZnO, though changes over 0.2 eV within a host all had the right sign. Ten widths in GaN were within 11% on average, but their order was unreliable.", "cross_sections": "Missed badly. 30 of 44 got a value. The 16 that release under three times their relaxation energy were off by a median factor of 10, and by up to 10⁵. The other 14 were off by a median factor of about 6,000, and by up to 10¹⁰ or more, nearly all too low, as were all 7 at attractive centres.", "barriers": "Missed. The cross-sections' own had a value for only 11, which missed by 0.02 eV on average, or as much as their size. Of the 16 classical barriers on the curves, 8 were under 0.1 eV, and the rest were 0.12 to 2.3 eV. So a high barrier or a small cross-section here doesn't show that the real capture is slow."}, "known_error": "A random sample, of 69 levels of 25 defects, was repeated in HSE06 in a cell about twice as large, at one k-point. In gaps over 2 eV the levels moved by 0.3% of the gap on average, the relaxation energies by 1.5% of their mean and the barriers by 5% of theirs. In narrower gaps those were 1.3%, 7% and 27%, the last mostly in a few cases. Cross-sections typically moved under twofold, but at worst by over 10⁵ (in Ge). By the later, fuller set of those repeats, about one in nine distances between the minima, and one in seven Huang–Rhys factors, moved by 10% or more. Searching 26 crossings in all coordinates changed their barriers by about 20% of their mean, and lowered 5 by over 0.1 eV. In a small cell, VASP's HSE06 repeated 172 sums of the two relaxation energies to 0.3% of their mean in the wider gaps, and to 0.5% in the narrower. In one more it ended in another electronic state, and was 55% higher. A barrier that rests on an extended curve is rough. Searching 61 defects again, with three times the random moves, found a lower state at 7 of their 183 stable charges (4%).", "definitions": "Q is the mass-weighted distance along the straight line from the higher charge's minimum (x = 0) to the lower's (x = 1). A charge's relaxation energy is its energy at the other's structure above its own minimum. Its phonon energy is from the cell's curvature along Q about that minimum, and its Huang–Rhys factor counts the phonons in its relaxation. A barrier on the curves is the least classical energy at which the two states meet, with the carrier at its band's edge. Tunnelling or a crossing off the line can make a real activation energy far lower, and a repulsive centre's field adds to it. Marcus's is (released − λ)²/4λ, for the mean relaxation energy λ, where the two are within twofold. A capture is inverted if it releases more than the final charge's relaxation energy. Light's energies are vertical ones, between the level and that band's edge. They're given where they lie in the gap and both charges keep the carrier on the defect, and don't show that it glows. A width is at half height, for a Gaussian. It takes one vibration along the line for all those in the cell, and so is narrower than they would give wherever soft and stiff ones both take part. A cross-section is for direct capture by many phonons alone, into one final structure, and is the coefficient over √(3kT/m), with the density-of-states mass. It leaves out capture through excited or hydrogen-like states, other vibrations, Auger capture and light, so a real one can be far larger. The carrier is taken to be in its band, though many oxides trap holes by themselves. A host's atom between the sites, with an empty site beside it, has sometimes just swung aside by about 1 Å, with its bonds whole. A small v is a vacancy.", "notes_with_values_in_HSE06_unless_they_name_another_method": ["Some of these results are doubtful; see the notes after them."], "band_gap_eV": {"HSE06": 5.59, "DD-r²SCAN": 6.65, "HISS": 6.62, "r²SCAN": 4.91}, "level_above_valence_band_eV": {"HSE06": 2.39, "DD-r²SCAN": 2.96, "HISS": 2.9, "r²SCAN": 1.91}, "distance_between_the_minima_u½Å": {"HSE06": 1.32, "DD-r²SCAN": 1.3, "HISS": 1.3, "r²SCAN": 1.18}, "longest_move_of_an_atom_Å": {"HSE06": 0.17, "DD-r²SCAN": 0.15, "HISS": 0.14, "r²SCAN": 0.17}, "part_of_each_relaxation_energy_from_ions_beyond_the_cell_eV": 0.2, "states": [{"charge": -1, "net_spin_μB": 2, "structure_in_HSE06": "One Sc lies 0.31 Å from a 4-fold site of Al, with 5 N at 1.96 to 2.73 Å. A 4-fold site of Al is empty, 2.78 Å from the Sc.", "relaxation_energy_eV": {"HSE06": 0.71, "DD-r²SCAN": 0.82, "HISS": 0.89, "r²SCAN": 0.57}, "phonon_energy_meV": {"HSE06": 51, "DD-r²SCAN": 56, "HISS": 58, "r²SCAN": 49}, "Huang_Rhys_factor": {"HSE06": 12.0, "DD-r²SCAN": 13.0, "HISS": 14.0, "r²SCAN": 9.3}}, {"charge": -2, "net_spin_μB": 1, "structure_in_HSE06": "One Sc lies 0.30 Å from a 4-fold site of Al, with 5 N at 1.93 to 2.72 Å. A 4-fold site of Al is empty, 2.80 Å from the Sc.", "relaxation_energy_eV": {"HSE06": 0.72, "DD-r²SCAN": 0.85, "HISS": 0.91, "r²SCAN": 0.54}, "phonon_energy_meV": {"HSE06": 54, "DD-r²SCAN": 59, "HISS": 61, "r²SCAN": 50}, "Huang_Rhys_factor": {"HSE06": 11.0, "DD-r²SCAN": 13.0, "HISS": 13.0, "r²SCAN": 8.6}}], "electron_capture": {"reaction": "Sc_Al–v_Al(-1) + e⁻ → Sc_Al–v_Al(-2)", "centre": "repulsive", "energy_released_eV": {"HSE06": 3.2, "DD-r²SCAN": 3.69, "HISS": 3.72, "r²SCAN": 2.99}, "barrier_rests_on_an_extended_curve_in": "HSE06, DD-r²SCAN, HISS and r²SCAN", "barrier_on_the_curves_eV": {"HSE06": "2.0 to over 2.5, by where the extension begins", "r²SCAN": "over 2.5"}, "Marcus's_barrier_eV": {"HSE06": 2.16, "DD-r²SCAN": 2.43, "HISS": 2.2, "r²SCAN": "over 2.5"}, "emitted_light_eV": {"HSE06": 2.48, "DD-r²SCAN": 2.84, "HISS": 2.8, "r²SCAN": 2.45}, "its_width_at_0_K_eV": {"DD-r²SCAN": 0.55, "HISS": 0.59, "r²SCAN": 0.43}, "absorbed_light_that_frees_the_carrier_eV": {"HSE06": 3.91, "DD-r²SCAN": 4.51, "HISS": 4.6, "r²SCAN": 3.56}, "direct_multiphonon_cross_section_at_300_K_cm²": {"DD-r²SCAN": "under 1e-24", "HISS": "under 1e-24", "r²SCAN": "under 1e-24"}, "in_HSE06": {"coupling_eV_per_u½Å": 0.014, "coupling_taken_at": "Sc_Al–v_Al(-2)", "Sommerfeld_factor_at_300_K": 0.0077}}, "hole_capture": {"reaction": "Sc_Al–v_Al(-2) + h⁺ → Sc_Al–v_Al(-1)", "centre": "attractive", "energy_released_eV": {"HSE06": 2.39, "DD-r²SCAN": 2.96, "HISS": 2.9, "r²SCAN": 1.91}, "barrier_rests_on_an_extended_curve_in": "HSE06, DD-r²SCAN, HISS and r²SCAN", "Marcus's_barrier_eV": {"HSE06": 0.99, "DD-r²SCAN": 1.35, "HISS": 1.11, "r²SCAN": 0.83}, "emitted_light_eV": {"HSE06": 1.68, "DD-r²SCAN": 2.14, "HISS": 2.01, "r²SCAN": 1.34}, "its_width_at_0_K_eV": {"HSE06": 0.47, "DD-r²SCAN": 0.54, "HISS": 0.58, "r²SCAN": 0.45}, "absorbed_light_that_frees_the_carrier_eV": {"HSE06": 3.11, "DD-r²SCAN": 3.81, "HISS": 3.81, "r²SCAN": 2.45}, "doubts_on_the_cross_section": "In HSE06 the capture releases over three times its relaxation energy, where one vibration gives far too little, and other routes usually take over. An attractive centre often captures much faster through its hydrogen-like states.", "direct_multiphonon_cross_section_at_300_K_cm²": {"HSE06": 5e-22, "DD-r²SCAN": 6.1e-24, "HISS": 2e-22, "r²SCAN": 3.1e-20}, "its_range_among_the_hybrids_in_decades": 1.9, "in_HSE06": {"coupling_eV_per_u½Å": 0.019, "coupling_taken_at": "Sc_Al–v_Al(-2)", "Sommerfeld_factor_at_300_K": 32.0, "coefficient_at_300_K_cm³_per_s": 4.6e-15, "cross_section_cm²": {"150 K": 3.8e-22, "450 K": 1.4e-21}, "its_activation_energy_near_300_K_eV": 0.04}}, "agreement_between_methods": {"the_level_lies": {"in the gap's lower half": "HSE06, DD-r²SCAN, HISS and r²SCAN"}, "the_lower_barrier_on_the_curves_is": {"the hole's": "DD-r²SCAN, HISS and r²SCAN"}, "the_electron's_capture_is": {"inverted": "HSE06, DD-r²SCAN, HISS and r²SCAN"}, "the_hole's_capture_is": {"inverted": "HSE06, DD-r²SCAN, HISS and r²SCAN"}, "range_of_λ_among_the_hybrids_as_percent_of_its_mean": 23}, "atoms_in_HSE06": {"orbital_that_takes_the_carrier": "By Löwdin's projections at x = 0.5 and one k-point, which can make like atoms differ, it has 62% on N6 (mostly p) and 11% on N1 (mostly p), and 2% on the half of the atoms that is furthest from the defect.", "bonds_and_near_distances_that_change_most_Å_from_-1_to_-2": ["N5–N1 3.293 → 3.440", "N2–N1 3.366 → 3.476", "N6–N1 3.296 → 3.398", "Al1–N6 1.887 → 1.798", "Al3–N6 1.866 → 1.788", "N6–Al2 1.868 → 1.794", "Al4–N10 1.941 → 1.986", "N8–Al1 1.871 → 1.911", "N9–Al2 1.872 → 1.907"], "shortest_distances_between_a_vacancy's_neighbours_Å": ["N–N 3.30 → 3.40 (3.07 in the perfect crystal)", "N–N 3.29 → 3.44 (3.07 in the perfect crystal)", "N–N 3.37 → 3.48 (3.07 in the perfect crystal)", "N–N 3.50 → 3.47 (3.11 in the perfect crystal)", "N–N 3.48 → 3.50 (3.11 in the perfect crystal)", "N–N 3.54 → 3.49 (3.11 in the perfect crystal)"], "columns": "atom | place at x = 0, in Å from the defect's middle | move to x = 1, in Å | moments at x = 0 and 1, in μB | Bader charges likewise", "nearest_atoms": ["Sc1 | -0.74 -0.43 1.10 | -0.01 -0.01 0.01 | 0.01 0.00 | 1.95 1.93", "N1 | 0.95 0.55 0.91 | -0.02 -0.04 0.17 | 0.11 0.02 | -2.14 -2.20", "N2 | -0.98 -0.57 -1.62 | -0.01 -0.02 0.01 | 0.03 0.02 | -2.39 -2.40", "N3 | -2.52 0.54 0.74 | -0.01 0.01 0.00 | 0.00 0.00 | -2.36 -2.37", "N4 | -0.80 -2.46 0.74 | 0.00 -0.02 0.00 | 0.00 0.00 | -2.36 -2.37", "N5 | 2.50 -0.59 -1.76 | 0.01 -0.01 -0.01 | 0.70 0.71 | -1.78 -1.77", "N6 | 0.75 2.48 -1.76 | 0.01 -0.06 0.03 | 0.70 0.02 | -1.78 -2.40", "N7 | -0.81 -0.47 3.30 | -0.02 -0.01 0.01 | 0.00 0.00 | -2.38 -2.39", "N8 | 0.72 0.42 -4.15 | 0.00 0.01 0.00 | 0.01 0.01 | -2.48 -2.48", "Al1 | 0.74 2.22 -3.63 | 0.00 0.01 0.11 | 0.03 0.00 | 2.48 2.48", "Al2 | -0.87 3.12 -1.06 | 0.08 -0.02 -0.04 | 0.03 0.00 | 2.48 2.48", "Al3 | 2.34 3.15 -1.06 | -0.07 -0.02 -0.04 | 0.03 0.00 | 2.48 2.48", "Al4 | 0.74 0.43 3.81 | 0.00 0.00 -0.07 | 0.00 0.00 | 2.48 2.48", "N10 | 0.74 0.43 5.75 | 0.00 0.00 -0.03 | 0.00 0.00 | -2.48 -2.48"]}, "curves_in_HSE06": {"columns": "x | Q in u½Å | the cell's energy in eV above its own minimum, of Sc_Al–v_Al(-1) | of Sc_Al–v_Al(-2). Brackets mark a point that the curve leaves out, as one charge's electrons are changing their state there or before it, and a dash one that wasn't obtained.", "points": ["-2.16 | -2.86 | 2.594 | –", "-1.58 | -2.09 | 1.397 | –", "-1.03 | -1.37 | 0.600 | –", "-0.50 | -0.67 | 0.143 | (0.851)", "0.00 | 0.00 | 0.000 | (0.517)", "0.25 | 0.33 | 0.034 | 0.320", "0.50 | 0.66 | 0.136 | 0.148", "0.75 | 0.99 | 0.300 | 0.038", "1.00 | 1.32 | 0.512 | 0.000", "1.48 | 1.96 | (0.927) | 0.147", "1.97 | 2.61 | – | 0.608", "2.47 | 3.27 | – | 1.409", "2.97 | 3.93 | – | 2.613"]}, "host_crystal": {"primitive_cell_Å": ["3.1071 0.0000 0.0000", "-1.5536 2.6908 0.0000", "0.0000 0.0000 4.9789"], "supercell_matrix": [[-4, 0, 0], [1, -2, 2], [2, 5, 0]], "nearest_image_Å": 12.4, "means_over_directions_in_r²SCAN": {"optical_permittivity": 4.24, "static_permittivity": 8.23, "mean_longitudinal_optical_phonon_meV": 113}, "masses_of_one_band_and_valley_in_HSE06": {"electron": {"density_of_states": 0.3, "harmonic_mean": 0.3}, "hole": {"density_of_states": 1.6, "harmonic_mean": 0.64}}}, "notes_on_the_results": {"notes_with_values_in_HSE06_unless_they_name_another_method": ["In HSE06 the range of the electron's barrier includes an extension from a point at which two orbitals seem to mix, which tends to be too high.", "In HSE06 the carrier changes its orbital on the defect between the minima. The curves keep to one orbital, so barriers beyond that change are less sure.", "In r²SCAN the carrier moves to other atoms on the way to the conduction band, and the curves follow it. Its first orbital might give a lower barrier."]}, "run_times": ["HSE06 relaxation and search for lower electronic states in our DFT code, 3 runs (159 atoms): 17 to 29 s each on one H100.", "HSE06 in our DFT code: both charges' relaxations, the points of both curves, and the searches for lower electronic states (159 atoms): 122 s on one H100.", "HSE06 relaxation of the perfect supercell, and band edges in the primitive cell, in our DFT code (160 atoms): 16 s on one H200.", "HSE06 electron–phonon couplings with the band edges in our DFT code (159 atoms): 109 s on one H100.", "DD-r²SCAN in our DFT code: both charges' relaxations, the points of both curves, and the searches for lower electronic states (159 atoms): 266 s on one H100.", "DD-r²SCAN relaxation of the perfect supercell, and band edges in the primitive cell, in our DFT code (160 atoms): 17 s on one H200.", "HISS in our DFT code: both charges' relaxations, the points of both curves, and the searches for lower electronic states (159 atoms): 174 s on one H100.", "HISS relaxation of the perfect supercell, and band edges in the primitive cell, in our DFT code (160 atoms): 34 s on one H200.", "r²SCAN in our DFT code: both charges' relaxations, the points of both curves, and the searches for lower electronic states (159 atoms): 661 s on 32 vCPUs (AMD EPYC 9755).", "r²SCAN relaxation of the perfect supercell, and band edges in the primitive cell, in our DFT code (160 atoms): 12 s on one H200."]}